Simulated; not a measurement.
{"series": "CHCHCHCHCHO* + O* → CHCHCHCCHO* + OH*, on the clean faces of conductors", "what_changes": "the face", "about": "These values are gathered from the members' own records, and the series may have further members that aren't given here. A pair of members is compared in the methods that have both. The methods disagree on it if two put it in opposite orders, each by more than any stated margin, and it's otherwise too close to tell if one is within that margin. Signs are counted likewise. A percentage is null where the mean size is within the margin. Agreement between methods doesn't show that they're right.", "quantities": [{"quantity": "the reaction's energy, in eV", "methods_and_checks": ["Plane-wave PAW DFT. rev-vdW-DF2 made the structures and vibrations, from starts that learned potentials proposed, and r²SCAN+rVV10, optB88-vdW and RPBE are single points on those structures. optB88-vdW is close kin to rev-vdW-DF2, so their agreement shows little, and RPBE has no dispersion, so it binds large fragments too weakly. A star marks what is adsorbed. Each fragment is alone in its cell on a clean face, where a film that grows is crowded and rough. Energies are electronic, with no zero-point energy unless they say so. Against 9 binding energies of H, O and small molecules on Ru, Rh and Ir, derived from measurements, the mean absolute error was 0.33 eV (29% of the mean size) in rev-vdW-DF2, 0.49 (43%) in r²SCAN+rVV10, 0.33 (29%) in optB88-vdW and 0.29 (25%) in RPBE. In rev-vdW-DF2, all of them were too strong. RPBE's error is mostly that of NH₃ and two alkanes, which it binds too weakly or not at all. In rev-vdW-DF2, 7 differences between them of over 0.2 eV (0.61 on average) were 25% off, and 100% had the right sign. So rev-vdW-DF2 missed our pass mark (0.2 eV and 25%, with differences under 50% off and 85% right in sign). Trends between faces are barely tested. No measured case had a halogen, a precursor or a large ligand, or was on Mo or a compound."], "members": [{"member": "Cu(111)", "rev-vdW-DF2": -0.06, "r²SCAN+rVV10": 0.02, "optB88-vdW": -0.08, "RPBE": -0.2}, {"member": "Ir(111)", "rev-vdW-DF2": 0.05, "r²SCAN+rVV10": 0.04, "optB88-vdW": 0.06, "RPBE": -0.07}], "agreement": {"margin": 0.05, "all methods but RPBE": {"on_each_member's_sign": {"agree": 0, "disagree": 0, "too_close_to_tell": 2}, "on_each_pair's_order": {"agree": 0, "disagree": 0, "too_close_to_tell": 1}}, "all methods": {"on_each_member's_sign": {"agree": 0, "disagree": 1, "too_close_to_tell": 1}, "on_each_pair's_order": {"agree": 0, "disagree": 0, "too_close_to_tell": 1}}, "r²SCAN+rVV10 against rev-vdW-DF2": {"on_each_member's_sign": {"agree": 0, "disagree": 0, "too_close_to_tell": 2}, "on_each_pair's_order": {"agree": 0, "disagree": 0, "too_close_to_tell": 1}, "mean_difference": 0.035, "mean_absolute_difference_as_percent_of_the_mean_size": 81.8, "mean_absolute_difference_in_changes_between_members_as_percent_of_their_mean_size": 81.8}, "optB88-vdW against rev-vdW-DF2": {"on_each_member's_sign": {"agree": 1, "disagree": 0, "too_close_to_tell": 1}, "on_each_pair's_order": {"agree": 1, "disagree": 0}, "mean_difference": -0.005, "mean_absolute_difference_as_percent_of_the_mean_size": 27.3, "mean_absolute_difference_in_changes_between_members_as_percent_of_their_mean_size": 27.3}, "RPBE against rev-vdW-DF2": {"on_each_member's_sign": {"agree": 1, "disagree": 0, "too_close_to_tell": 1}, "on_each_pair's_order": {"agree": 1, "disagree": 0}, "mean_difference": -0.13, "mean_absolute_difference_as_percent_of_the_mean_size": 236.4, "mean_absolute_difference_in_changes_between_members_as_percent_of_their_mean_size": 18.2}}}, {"quantity": "the barrier, as the rise from the reactants to the highest of them, the top and the products, in eV", "methods_and_checks": ["Plane-wave PAW DFT. rev-vdW-DF2 made the structures and vibrations, from starts that learned potentials proposed, and r²SCAN+rVV10, optB88-vdW and RPBE are single points on those structures. optB88-vdW is close kin to rev-vdW-DF2, so their agreement shows little, and RPBE has no dispersion, so it binds large fragments too weakly. A star marks what is adsorbed. Each fragment is alone in its cell on a clean face, where a film that grows is crowded and rough. Energies are electronic, with no zero-point energy unless they say so. Against 15 barriers of small molecules on Ru, Rh, Ir and NiAl, derived from measurements (three are those of functionals that match molecular beams, one of them RPBE), the mean absolute error was 0.41 eV (46% of the mean size) in rev-vdW-DF2, 0.50 (55%) in r²SCAN+rVV10, 0.35 (39%) in optB88-vdW and 0.16 (18%) in RPBE. On average rev-vdW-DF2 put the 7 from the gas 0.56 eV (77%) too low, the 5 splittings on the surface 0.29 eV (31%) too low and the 3 recombinations 0.28 eV (22%) too high. In rev-vdW-DF2, 29 differences between them of over 0.2 eV (0.87 on average) were 58% off, and 86% had the right sign. So rev-vdW-DF2 missed our pass mark (0.2 eV and 25%, with differences under 50% off and 85% right in sign). RPBE met it. Trends between faces are barely tested. No measured case had a halogen, a precursor or a large ligand, or was on Mo or a silicide."], "members": [{"member": "Cu(111)", "rev-vdW-DF2": 0.93, "r²SCAN+rVV10": 1.15, "optB88-vdW": 0.91, "RPBE": 0.75}, {"member": "Ir(111)", "rev-vdW-DF2": 1.22, "r²SCAN+rVV10": 1.31, "optB88-vdW": 1.21, "RPBE": 1.16}], "agreement": {"margin": 0.05, "all methods but RPBE": {"on_each_member's_sign": {"agree": 2, "disagree": 0}, "on_each_pair's_order": {"agree": 1, "disagree": 0}}, "all methods": {"on_each_member's_sign": {"agree": 2, "disagree": 0}, "on_each_pair's_order": {"agree": 1, "disagree": 0}}, "r²SCAN+rVV10 against rev-vdW-DF2": {"on_each_member's_sign": {"agree": 2, "disagree": 0}, "on_each_pair's_order": {"agree": 1, "disagree": 0}, "mean_difference": 0.155, "mean_absolute_difference_as_percent_of_the_mean_size": 14.4, "mean_absolute_difference_in_changes_between_members_as_percent_of_their_mean_size": 44.8}, "optB88-vdW against rev-vdW-DF2": {"on_each_member's_sign": {"agree": 2, "disagree": 0}, "on_each_pair's_order": {"agree": 1, "disagree": 0}, "mean_difference": -0.015, "mean_absolute_difference_as_percent_of_the_mean_size": 1.4, "mean_absolute_difference_in_changes_between_members_as_percent_of_their_mean_size": 3.4}, "RPBE against rev-vdW-DF2": {"on_each_member's_sign": {"agree": 2, "disagree": 0}, "on_each_pair's_order": {"agree": 1, "disagree": 0}, "mean_difference": -0.12, "mean_absolute_difference_as_percent_of_the_mean_size": 11.2, "mean_absolute_difference_in_changes_between_members_as_percent_of_their_mean_size": 41.4}}}]}